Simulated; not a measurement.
{"formula": "Ba3RuN3", "space_group": "Cmcm", "property": "relaxed structure and formation energy", "method": {"name": "r²SCAN", "program": "dft", "known_error": "On compounds other than oxides and halides in our tests, it missed measured formation enthalpies by 0.06 eV per atom and volumes by 1.6% on average. Its competing phases and elements may have used any of our builds. Put on one zero, their energies agreed within 0.13 meV per atom in nine of ten, but about one magnetic run in fifty ended in another state."}, "notes": ["A learned potential took the relaxation's first steps, and DFT finished it. No distortion of lower symmetry was looked for, except any that an order of spins or orbitals brings, so the crystal may be unstable against one.", "The hull is built from a list of measured and predicted phases of these elements, in the same method. Most of those were relaxed by a learned potential and then loosely by DFT, which in a few left the potential's cell as it was.", "In our tests the cohesive energies of 22 transition metals missed by 0.4 eV per atom on average, and a compound carries its elements' errors in proportion.", "A label such as Ba1 counts that element's sites, in the structure's order.", "The formation energy is relative to bcc Ba, hcp Ru and N₂ molecules.", "The calculation leaves out spin–orbit coupling, which is strong on Ru, and can change or remove the moments, and with them the order and any gap.", "r²SCAN can give a metal moments that are too large, or that the real one lacks, and can choose the wrong order."], "caution": "Some of these results are doubtful; see the notes after them.", "values": {"formation_energy_eV_per_atom": -0.631, "energy_above_hull_meV_per_atom": 45, "cohesive_energy_eV_per_atom": 4.46, "band_gap_eV": 0.0, "states_at_fermi_level_per_eV_per_atom": 0.18, "unenhanced_sommerfeld_coefficient_mJ_per_K2_per_mol_of_atoms": 0.43, "density_g_per_cm3": 6.18, "volume_Å3_per_atom": 21.29, "magnetic_order": "antiferromagnetic", "kind_of_order_is_decided_in_this_method": true, "net_moment_μB_per_formula_unit": 0.0, "dimensions_of_bonding": 3, "is_polar": false, "nearest_neighbours_Å": {"Ru–N": 1.85, "Ba–N": 2.65}, "neighbours": {"Ba1": "5 N (1 at 2.65, 2 at 2.89 and 2 at 2.91 Å) [BaN₅ square pyramid]", "Ba2": "5 N at 2.73 to 2.97 Å", "Ru": "3 N (2 at 1.85 and 1 at 1.94 Å) [RuN₃ trigonal plane]", "N1": "1 Ru at 1.94 Å and 5 Ba (1 at 2.65, 2 at 2.73 and 2 at 2.91 Å)", "N2": "1 Ru at 1.85 Å and 5 Ba at 2.84 to 2.97 Å"}, "shortest_distances_of_other_pairs_Å": {"Ba–Ru": 3.4, "Ba–Ba": 3.57}, "lowest_mixture_of_other_formulas": [{"formula": "Ba2RuN2", "space_group": "I4/mmm", "share_of_atoms": 0.714, "formation_energy_eV_per_atom": -0.549, "structure_is_from": "the Materials Project"}, {"formula": "Ba12N7", "space_group": "P2/m", "share_of_atoms": 0.16, "formation_energy_eV_per_atom": -0.624, "structure_is_from": "our own calculations"}, {"formula": "BaN2", "space_group": "C2/c", "share_of_atoms": 0.126, "formation_energy_eV_per_atom": -0.68, "structure_is_from": "the Materials Project"}], "energy_above_that_mixture_meV_per_atom": -54}, "structure": {"cell": {"a": 9.131, "b": 11.232, "c": 5.814}, "sites": [["Ba", "4c", 0, 0.1086, 0.25], ["Ba", "8g", 0.2015, 0.381, 0.25], ["Ru", "4c", 0, 0.7002, 0.25], ["N", "4c", 0, 0.8728, 0.25], ["N", "8g", 0.1848, 0.6334, 0.25]], "relaxed_in": "r²SCAN", "before_relaxation": {"source": "a calculated one from the Alexandria database", "space_group": "Cmcm", "cell": {"a": 9.248, "b": 11.393, "c": 5.853}, "sites": [["Ba", "4c", 0, 0.1082, 0.25], ["Ba", "8g", 0.2039, 0.3808, 0.25], ["Ru", "4c", 0, 0.7013, 0.25], ["N", "4c", 0, 0.8715, 0.25], ["N", "8g", 0.1834, 0.634, 0.25]]}}, "notes_on_the_results": {"notes": ["The states at the Fermi level are averaged over about 0.1 eV. Its bands overlap so little that this average may be what gives it most of them, so they and the Sommerfeld coefficient are only rough.", "Through its 5 N, Ba1 shares edges with 8 Ba, and corners with 4 Ba (Ba–N–Ba 75 to 172°) and 5 Ru. Through its 5 N, Ba2 shares edges with 7 Ba and 1 Ru, and corners with 6 Ba (Ba–N–Ba 75 to 176°) and 3 Ru. Through its 3 N, Ru shares edges with 2 Ba, and corners with 11 Ba.", "The crystal lies 45 meV per atom above another structure of this formula, one from the Materials Project in space group P6_3/m. That structure has a formation energy of −0.677 eV per atom and 23.2 Å³ per atom, and is listed with 14 atoms in its primitive cell. On its own mesh of k-points, that structure's gap is zero in r²SCAN (a full calculation may find another magnetic order, and a gap that differs by about 1 eV).", "Any gap is under 0.05 eV, as the valence and conduction bands touch or nearly do. They are at most 0.02 eV apart.", "Its bands, in r²SCAN, touch or overlap only slightly, and that functional can close a real gap."]}, "run_times": {"relaxation_and_ground_state": ["The learned potential PET-MAD, first guess at the structure, which DFT may not use (14 atoms): 16 s on 4 vCPUs (AMD EPYC).", "r²SCAN single point, 2 runs (14 atoms): 16 s (120 k-points, light settings) and 22 s (36 k-points, spin-polarised) on 4 vCPUs (Intel Xeon).", "r²SCAN single point, 12 runs (spin-polarised): from 11 s (14 atoms, 120 k-points, light settings) to 38 s (28 atoms, 64 k-points, light settings) on 16 vCPUs (Intel Xeon), summing to 4.7 min.", "r²SCAN relaxation, 2 runs (14 atoms, 128 k-points, spin-polarised): 40 s (5 steps) and 45 s (7 steps) on 16 vCPUs (Intel Xeon).", "r²SCAN single point with band energies, 2 runs (14 atoms, 288 k-points, spin-polarised): 35 s (bands at 16 k-points) and 89 s (bands at 142 k-points) on 16 vCPUs (Intel Xeon).", "Together these used 2.2 vCPU-hours."]}}